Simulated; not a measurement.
{"formula": "YPdBC", "space_group": "P4/nmm", "property": "electric field gradients and quadrupole couplings", "method": {"name": "r²SCAN", "program": "our DFT code", "known_error": "In our tests on 74 crystals, 83 quadrupole couplings of various elements lay typically 10% from the measured ones, and within 25% four times in five, though small ones can be far off."}, "notes": ["The gradients are for atoms at rest. Vzz is the tensor's principal value of largest size. A coupling is the size of eQVzz/h, for the isotope's tabulated quadrupole moment Q (Stone, IAEA, INDC(NDS)-0833, 2021).", "The gradient at Pd is what is left of large parts that cancel. In our repeats of gradients over 0.3 × 10²¹ V/m² that passed our other checks, our DFT code's and VASP's sizes differed by over a quarter at 3 of 36 sites of Pd and 12 of 55 of Pt."], "caution": "Some of these results are doubtful; see the notes after them.", "structure": {"origin_choice": 2, "cell": {"a": 3.74, "c": 7.767}, "sites": [["Y", "2c", 0.25, 0.25, 0.3409], ["Pd", "2a", 0.75, 0.25, 0], ["B", "2c", 0.25, 0.25, 0.8384], ["C", "2c", 0.25, 0.25, 0.6493]], "relaxed_in": "r²SCAN", "starting_structure": "a calculated one from the Alexandria database"}, "values": {"sites": {"Y": {"Vzz_1e21_V_per_m2": -1.02, "asymmetry": 0.0}, "Pd": {"Vzz_1e21_V_per_m2": 15.4, "asymmetry": 0.0, "isotope": "105Pd", "quadrupole_coupling_size_MHz": 245, "highest_NQR_line_MHz": 73.6}, "B": {"Vzz_1e21_V_per_m2": -2.09, "asymmetry": 0.0, "Vzz_axis": "along c (towards a neighbouring C)", "isotope": "11B", "quadrupole_coupling_size_MHz": 2.05, "highest_NQR_line_MHz": 1.03}, "C": {"Vzz_1e21_V_per_m2": -2.55, "asymmetry": 0.0}}}, "ground_state": {"method": "r²SCAN", "program": "our DFT code", "energy_above_hull_meV_per_atom": 52, "magnetic_order": "none"}, "notes_on_the_results": {"notes": ["By Löwdin's projections, B's p orbital along the axis of Vzz holds 0.96 electrons, and the two across it 0.79 each on average. These counts move charge from anions to cations, so they compare only between sites with like neighbours, and to about 0.03 electron. In our tests an imbalance of under 0.2 electron followed the gradient poorly.", "At Y, Pd and C, a coarser mesh of k-points may change the gradient by up to a quarter, or by 0.04 × 10²¹ V/m² where it is small."]}, "run_times": {"this_property": ["Our DFT code, r²SCAN single point with electric field gradients (8 atoms, 3,584 k-points): 8 s on 16 vCPUs (AMD EPYC).", "Our DFT code, r²SCAN single point with electric field gradients (8 atoms, 1,690 k-points): 15 s on 4 vCPUs (AMD EPYC).", "Our DFT code, r²SCAN single point (8 atoms, 784 k-points): 15 s on 4 vCPUs (AMD EPYC).", "Together these used 4.1 vCPU-minutes."]}}